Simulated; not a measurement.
{"formula": "Ta2NbSb", "space_group": "P4_2/mmc", "property": "relaxed structure and formation energy", "method": {"name": "r²SCAN", "program": "dft", "known_error": "On compounds other than oxides and halides in our tests, it missed measured formation enthalpies by 0.06 eV per atom and volumes by 1.6% on average. Its competing phases and elements may have used any of our builds. Put on one zero, their energies agreed within 0.13 meV per atom in nine of ten, but about one magnetic run in fifty ended in another state."}, "notes": ["A learned potential took the relaxation's first steps, and DFT finished it. No distortion of lower symmetry was looked for, except any that an order of spins or orbitals brings, so the crystal may be unstable against one.", "The values with spin–orbit coupling rest on a further run, with no atom moved. All the others leave it out.", "The hull is built from a list of measured and predicted phases of these elements, in the same method. Most of those were relaxed by a learned potential and then loosely by DFT, which in a few left the potential's cell as it was.", "In our tests the cohesive energies of 22 transition metals missed by 0.4 eV per atom on average, and a compound carries its elements' errors in proportion.", "The states at the Fermi level are averaged over about 0.1 eV.", "The formation energy is relative to bcc Ta, bcc Nb and rhombohedral Sb."], "values": {"formation_energy_eV_per_atom": -0.23, "energy_above_hull_meV_per_atom": 1, "cohesive_energy_eV_per_atom": 6.45, "band_gap_eV": 0.0, "states_at_fermi_level_per_eV_per_atom": 0.31, "unenhanced_sommerfeld_coefficient_mJ_per_K2_per_mol_of_atoms": 0.73, "density_g_per_cm3": 13.06, "volume_Å3_per_atom": 18.33, "magnetic_order": "none", "formation_energy_with_spin_orbit_eV_per_atom": -0.233, "band_gap_with_spin_orbit_eV": 0.0, "states_at_fermi_level_with_spin_orbit_per_eV_per_atom": 0.28, "dimensions_of_bonding": 3, "is_polar": false, "nearest_neighbours_Å": {"Nb–Nb": 2.63, "Ta–Ta": 2.63, "Ta–Sb": 2.94}, "neighbours": {"Ta": "6 Ta (1 at 2.63, 1 at 2.65 and 4 at 3.22 Å), 4 Sb (2 at 2.94 and 2 at 2.95 Å) and 4 Nb at 3.23 Å", "Nb": "2 Nb at 2.63 Å (180° apart), 4 Sb at 2.95 Å and 8 Ta at 3.23 Å", "Sb": "8 Ta (4 at 2.94 and 4 at 2.95 Å) and 4 Nb at 2.95 Å [icosahedron]"}, "lowest_mixture_of_other_formulas": [{"formula": "Ta3Sb", "space_group": "Pm-3n", "share_of_atoms": 0.667, "formation_energy_eV_per_atom": -0.164, "structure_is_from": "the Materials Project"}, {"formula": "Nb3Sb", "space_group": "Pm-3n", "share_of_atoms": 0.333, "formation_energy_eV_per_atom": -0.364, "structure_is_from": "the Materials Project"}], "energy_above_that_mixture_meV_per_atom": 1}, "structure": {"cell": {"a": 5.283, "c": 5.253}, "sites": [["Ta", "4j", 0.2493, 0, 0], ["Nb", "2f", 0.5, 0.5, 0.25], ["Sb", "2c", 0, 0.5, 0]], "relaxed_in": "r²SCAN", "before_relaxation": {"source": "a calculated one from the Open Quantum Materials Database", "space_group": "P4_2/mmc", "cell": {"a": 5.304, "c": 5.288}, "sites": [["Ta", "4j", 0.2493, 0, 0], ["Nb", "2f", 0.5, 0.5, 0.25], ["Sb", "2c", 0, 0.5, 0]]}}, "notes_on_the_results": {"notes": ["Another structure of this formula, one from OQMD in space group Ama2, is level with the crystal, and has nearly the same volume.", "No lower state came from starting with parallel or opposed spins."]}, "run_times": {"relaxation_and_ground_state": ["The learned potential PET-MAD, first guess at the structure, which DFT may not use (8 atoms): 12 s on 4 vCPUs (AMD EPYC).", "r²SCAN single point, 10 runs: from 7 s (8 atoms, 250 k-points, light settings) to 32 s (16 atoms, 128 k-points, spin-polarised, light settings) on 4 vCPUs (AMD EPYC), summing to 2.5 min.", "r²SCAN single point, 2 runs (16 atoms, spin-polarised, light settings): 12 s (5×5×5 k-mesh) and 14 s (128 k-points) on 16 vCPUs (AMD EPYC).", "r²SCAN relaxation (8 atoms, 250 k-points, 5 steps): 17 s on 4 vCPUs (AMD EPYC).", "r²SCAN single point with band energies, 3 runs (8 atoms, 288 k-points): from 12 s (bands at 29 k-points) to 24 s (bands at 157 k-points) on 4 vCPUs (AMD EPYC), summing to 49 s.", "r²SCAN single point with band energies (8 atoms, 288 k-points, bands at 463 k-points): 11 s on 16 vCPUs (AMD EPYC).", "r²SCAN single point with density of states (8 atoms, 128 k-points, 1,024-point k-mesh for the density of states): 16 s on 4 vCPUs (AMD EPYC).", "r²SCAN+SOC single point with density of states (8 atoms, 128 k-points, 1,024-point k-mesh for the density of states): 17 s on 16 vCPUs (AMD EPYC).", "Together these used 31 vCPU-minutes."]}}